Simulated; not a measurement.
{"formula": "Cu2HgO4", "space_group": "I4_1/a", "property": "point defect", "of": {"defect": "interstitial Hg"}, "method": {"name": "r²SCAN supercell at one k-point, searched from several starting structures in PBEsol, relaxed in VASP, given its energies by single points in our DFT code, corrected for its size, and set against HSE06's band edges", "program": "VASP 6.6.1 for the supercells' structures, with our DFT code for their energies, our DFT code for the band edges and the permittivity, and pydefect 0.10.1 for the correction", "known_error": "This sort of defect wasn't checked systematically, but donors' levels deeper than 0.1 eV were 0.4 eV from measured ones on average, and anion vacancies' 0.6 eV; formation energies were 0.5 eV off for Schottky and Frenkel pairs, nearly all in halides, and a like calculation of neutral oxygen vacancies was 0.8 eV off. All those tests but the oxygen vacancies' had VASP's energies for the supercells, and not our DFT code's. The cells weren't relaxed again in our DFT code, which would usually change the energies only slightly."}, "notes": ["Only its likeliest places were calculated, so a lower one may have been missed. Only the nearest neighbours are listed, so longer bonds may be left out."], "caution": "Some of these results are doubtful; see the notes after them.", "structure": {"origin_choice": 2, "cell": {"a": 5.762, "c": 9.348}, "sites": [["Cu", "8c", 0, 0, 0], ["Hg", "4b", 0, 0.25, 0.625], ["O", "16f", 0.1367, 0.0211, 0.824]], "relaxed_in": "r²SCAN", "starting_structure": "a calculated one, made by putting other elements into a structure from the Materials Project or the Crystallography Open Database and relaxing it with the learned potential PET-OMat"}, "values": {"host_band_gap_eV": 1.61, "stable_charges": [2, 1], "further_charges_may_be_stable": true, "transition_levels": [{"charges": "+2/+1", "above_valence_band_eV": null, "below_conduction_band_eV": null}], "formation_energy_with_fermi_level_at_valence_band_top_eV": {"+2": 0.79, "+1": null}, "formation_energy_with_fermi_level_in_mid_gap_eV": 2.4, "growth_for_these_energies": {"chemical_potentials_from_elements_at_0_K_eV": {"Hg": -0.78}, "in_equilibrium_with": ["solid Cu₃O₄ (structure by analogy)", "solid HgO from the Materials Project"]}}, "ground_state": {"method": "r²SCAN", "program": "our DFT code", "energy_above_hull_meV_per_atom": 0, "magnetic_order": "none"}, "notes_on_the_results": {"notes": ["Charges from +2 to 0 were calculated, in a supercell of 84 atoms whose images lie 10.2 Å apart. There, at one mean-value k-point, away from Γ, VASP relaxed six defect structures with PBEsol, and then, with r²SCAN, the best at each charge that the defect held. A relaxation stops, often at its first step in the second functional, once it is predicted to gain under 4 meV more in the first or 8 meV in the second, and that gain is counted. One that runs out of steps may have up to 50 meV left. The size correction (after Kumagai and Oba) uses a static permittivity of 14.0 to 18.8 by axis, from our DFT code's perturbation theory with r²SCAN. That functional gives this crystal a direct gap of only 0.51 eV, so the permittivity is a rough one, from a coarse k-mesh that avoids the points of high symmetry.", "Aligned by the mean electrostatic potential, HSE06's valence-band top lies 0.87 eV below r²SCAN's, and its conduction-band bottom 0.34 eV above r²SCAN's, whose gap is 0.39 eV with the supercell's settings. These values leave out spin–orbit coupling, which narrows the ground state's gap by 0.02 eV. Unless it is said below, a deep level stays put while those edges move, so its depth changes by that edge's shift.", "The formation energies and levels are from single points in our DFT code with r²SCAN, at the same k-point, on the structures that VASP relaxed: the perfect cell's and the defect's at a charge of +2. The elements' energies are our DFT code's too, as the chemical potentials are. The structures, the spins, the orbitals that decide which states count and the band masses are VASP's. So are r²SCAN's own gap and band edges above.", "The level (+2/+1) isn't settled: at a charge of +1, no state was found that holds its electron, but with a calculated band mass of 3.9 free-electron masses that would be bound too tightly for a hydrogen-like model. It isn't known whether the defect can turn negative.", "At a charge of +2, it has 4 O at 2.04 to 2.46 Å, and one Hg atom has moved 0.9 Å away from it.", "By these energies the crystal can't form from O₂ at 1000 K and 1 bar (−1.10 eV for O), so the growth that needs the least of that gas is taken, whether or not it is the best. From its element at 0 K, whatever else that would form, it costs 0.78 eV less.", "These further numbers aren't settled. With a calculated band mass of 3.9 free-electron masses, a hydrogen-like model would bind the electron at a charge of +1 by roughly 0.88 eV, though it doesn't hold for so tight an orbit.", "Whether a charge more negative than +1 is stable isn't known, since that turns on an energy that this method can't give.", "These numbers aren't settled, and are only for information. With the Fermi level at the valence-band top, the formation energy came out at 2.15 eV or less at a charge of +1 and 3.59 eV or less at 0. A bound isn't a run's energy, but that of the next charge with a weakly bound carrier added.", "The remaining notes are on the crystal's structure and ground state.", "Learned potentials relaxed some other structures of this formula and put them higher, and DFT didn't calculate them, so one may still be lower.", "In r²SCAN, a gap as narrow as this crystal's is often half the real one, or less."]}, "run_times": {"this_property": ["Our DFT code, r²SCAN single point (14 atoms, 4×4×4 k-mesh): 6 s on 4 vCPUs (Intel Xeon).", "Our DFT code, HSE06 single point with band energies (14 atoms, 5×5×5 k-mesh, bands at 1 k-point): 1.8 min on 16 vCPUs (Intel Xeon).", "Our DFT code, r²SCAN single point with band energies (14 atoms, 5×5×5 k-mesh, bands at 4 k-points): 6 s on 4 vCPUs (Intel Xeon).", "Our DFT code, r²SCAN DFPT permittivity and Born charges with their ground state (14 atoms, 4×4×4 k-mesh): 4.7 min on 16 vCPUs (Intel Xeon).", "Our DFT code, r²SCAN DFPT Γ-point phonons with their ground state (14 atoms, 4×4×4 k-mesh): 16 min on 16 vCPUs (Intel Xeon).", "pydefect, finite-size charge corrections, 5 runs: 2 to 3 s each on 4 vCPUs (Intel Xeon), summing to 11 s.", "Our DFT code, r²SCAN single point, 2 runs (1 k-point): 57 s (84 atoms) and 2.6 min (85 atoms, charged cell) on 4 vCPUs (Intel Xeon).", "Its runs, timed or not, include those on the perfect crystal, and any on an element, but not those behind its hull of competing phases."]}}